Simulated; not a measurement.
{"formula": "HfTi2Ni3PdAs4", "space_group": "Pm", "property": "relaxed structure and formation energy", "method": {"name": "r²SCAN", "program": "dft", "known_error": "On compounds other than oxides and halides in our tests, it missed measured formation enthalpies by 0.06 eV per atom and volumes by 1.6% on average. Its competing phases and elements may have used any of our builds. Put on one zero, their energies agreed within 0.13 meV per atom in nine of ten, but about one magnetic run in fifty ended in another state."}, "notes": ["A learned potential took the relaxation's first steps, and DFT finished it. No distortion of lower symmetry was looked for, except any that an order of spins or orbitals brings, so the crystal may be unstable against one.", "The values with spin–orbit coupling rest on a further run, with no atom moved. All the others leave it out.", "The hull is built from a list of measured and predicted phases of these elements, in the same method. Most of those were relaxed by a learned potential and then loosely by DFT, which in a few left the potential's cell as it was.", "In our tests the cohesive energies of 22 transition metals missed by 0.4 eV per atom on average, and a compound carries its elements' errors in proportion.", "The states at the Fermi level are averaged over about 0.1 eV.", "A label such as Ti1 counts that element's sites, in the structure's order.", "The formation energy is relative to hcp Hf, ω-Ti (lower in r²SCAN than its usual form), ferromagnetic fcc Ni, fcc Pd (ferromagnetic in r²SCAN, unlike the real metal; the moments lower that metal by about 10 meV per Pd atom) and black As (not its usual form).", "Our list of phases has no other structure of this formula, so none was compared."], "values": {"formation_energy_eV_per_atom": -0.749, "energy_above_hull_meV_per_atom": 37, "cohesive_energy_eV_per_atom": 4.86, "band_gap_eV": 0.0, "states_at_fermi_level_per_eV_per_atom": 0.15, "unenhanced_sommerfeld_coefficient_mJ_per_K2_per_mol_of_atoms": 0.35, "density_g_per_cm3": 8.35, "volume_Å3_per_atom": 15.49, "magnetic_order": "none", "formation_energy_with_spin_orbit_eV_per_atom": -0.748, "band_gap_with_spin_orbit_eV": 0.0, "states_at_fermi_level_with_spin_orbit_per_eV_per_atom": 0.15, "dimensions_of_bonding": 3, "is_polar": true, "nearest_neighbours_Å": {"Ni–As": 2.33, "Pd–As": 2.44, "Ti–As": 2.51, "Hf–As": 2.69}, "neighbours": {"Hf": "5 As (3 at 2.69 and 2 at 2.74 Å), 1 Pd at 2.82 Å, 5 Ni (2 at 2.88, 2 at 2.92 and 1 at 3.01 Å) and 4 Ti (2 at 3.28 and 2 at 3.29 Å)", "Ti1": "5 As (1 at 2.51, 2 at 2.55 and 2 at 2.66 Å), 5 Ni (2 at 2.85, 1 at 2.86 and 2 at 2.87 Å), 1 Pd at 3.20 Å and 2 Hf at 3.29 Å [1 more As at 3.59 Å]", "Ti2": "5 As (1 at 2.68, 2 at 2.70 and 2 at 2.75 Å), 2 Pd at 2.82 Å, 4 Ni (1 at 2.82, 2 at 2.89 and 1 at 3.01 Å) and 2 Hf at 3.28 Å", "Ni1": "4 As (1 at 2.34, 2 at 2.35 and 1 at 2.40 Å), 2 Ni at 2.75 Å, 3 Ti (1 at 2.86 and 2 at 2.89 Å) and 1 Hf at 3.01 Å", "Ni2": "4 As (1 at 2.42, 2 at 2.46 and 1 at 2.66 Å), 2 Pd at 2.67 Å, 3 Ti (1 at 2.82 and 2 at 2.85 Å) and 2 Hf at 2.88 Å [NiAs₄ tetrahedron, angles 97 to 116°]", "Ni3": "4 As (2 at 2.33 and 2 at 2.40 Å), 2 Ni at 2.75 Å, 3 Ti (2 at 2.87 and 1 at 3.01 Å) and 2 Hf at 2.92 Å [NiAs₄ tetrahedron, angles 93 to 119°]", "Pd": "4 As (1 at 2.44, 2 at 2.50 and 1 at 2.57 Å), 2 Ni at 2.67 Å, 3 Ti (2 at 2.82 and 1 at 3.20 Å) and 1 Hf at 2.82 Å [PdAs₄ tetrahedron, angles 96 to 118°]", "As1": "3 Ni (1 at 2.34 and 2 at 2.46 Å), 3 Ti (1 at 2.51 and 2 at 2.75 Å) and 1 Pd at 2.57 Å", "As2": "3 Ni (2 at 2.33 and 1 at 2.40 Å), 1 Pd at 2.44 Å, 1 Hf at 2.69 Å and 2 Ti at 2.70 Å", "As3": "4 Ni (2 at 2.35, 1 at 2.40 and 1 at 2.42 Å), 3 Ti (2 at 2.66 and 1 at 2.68 Å) and 2 Hf at 2.69 Å", "As4": "2 Ni at 2.40 and 2.66 Å, 2 Pd at 2.50 Å, 2 Ti at 2.55 Å and 2 Hf at 2.74 Å"}, "shortest_distances_of_other_pairs_Å": {"Hf–Hf": 3.72, "Ti–Ti": 3.72, "Pd–Pd": 3.72}, "lowest_mixture_of_other_formulas": [{"formula": "Ti3Ni4As4", "space_group": "Pm", "share_of_atoms": 0.667, "formation_energy_eV_per_atom": -0.76, "structure_is_from": "OQMD"}, {"formula": "Hf3Pd4As4", "space_group": "Pm", "share_of_atoms": 0.215, "formation_energy_eV_per_atom": -0.847, "structure_is_from": "OQMD"}, {"formula": "Hf3Ni3As4", "space_group": "I-43d", "share_of_atoms": 0.1, "formation_energy_eV_per_atom": -0.851, "structure_is_from": "Alexandria"}, {"formula": "HfPd5As", "space_group": "P4/mmm", "share_of_atoms": 0.017, "formation_energy_eV_per_atom": -0.684, "structure_is_from": "Alexandria"}, {"formula": "NiPd2As2", "space_group": "Ibam", "share_of_atoms": 0.002, "formation_energy_eV_per_atom": -0.381, "structure_is_by_analogy": true}], "energy_above_that_mixture_meV_per_atom": 37}, "structure": {"cell": {"a": 6.291, "b": 3.716, "c": 7.29, "beta": 91.3}, "sites": [["Hf", "1a", 0, 0, 0], ["Ti", "1a", 0.4968, 0, 0.8665], ["Ti", "1b", 0.0711, 0.5, 0.3671], ["Ni", "1a", 0.3904, 0, 0.246], ["Ni", "1b", 0.1794, 0.5, 0.7449], ["Ni", "1b", 0.677, 0.5, 0.1258], ["Pd", "1a", 0.9098, 0, 0.6186], ["As", "1a", 0.3107, 0, 0.5581], ["As", "1a", 0.7671, 0, 0.3052], ["As", "1b", 0.3014, 0.5, 0.0623], ["As", "1b", 0.7648, 0.5, 0.8078]], "relaxed_in": "r²SCAN", "before_relaxation": {"source": "a calculated one from the Open Quantum Materials Database", "space_group": "Pm", "cell": {"a": 6.296, "b": 3.741, "c": 7.35, "beta": 91.06}, "sites": [["Hf", "1a", 0, 0, 0], ["Ti", "1a", 0.4974, 0, 0.8678], ["Ti", "1b", 0.0728, 0.5, 0.3663], ["Ni", "1a", 0.3907, 0, 0.2468], ["Ni", "1b", 0.1818, 0.5, 0.7446], ["Ni", "1b", 0.6802, 0.5, 0.1263], ["Pd", "1a", 0.9093, 0, 0.6188], ["As", "1a", 0.3144, 0, 0.5585], ["As", "1a", 0.7695, 0, 0.3065], ["As", "1b", 0.3019, 0.5, 0.0623], ["As", "1b", 0.7645, 0.5, 0.8069]]}}, "notes_on_the_results": {"notes": ["Through its 5 As, Hf shares edges with 2 Hf, 4 Ti, 5 Ni and 1 Pd, and corners with 4 Ti, 5 Ni and 3 Pd. Through its 5 As, Ti1 shares edges with 2 Hf, 2 Ti, 5 Ni and 1 Pd, and corners with 4 Hf, 4 Ti (Ti–As–Ti 134 to 135°), 5 Ni and 3 Pd. Through its 5 As, Ti2 shares edges with 2 Hf, 2 Ti, 4 Ni and 2 Pd, and corners with 4 Ti (Ti–As–Ti 134 to 135°) and 8 Ni. Through its 4 As, Ni1 shares edges with 1 Hf, 3 Ti and 2 Ni, and corners with 3 Hf, 5 Ti, 6 Ni (Ni–As–Ni 104 to 128°) and 2 Pd. Through its 4 As, Ni2 shares edges with 2 Hf, 3 Ti and 2 Pd, and corners with 5 Ti and 8 Ni (Ni–As–Ni 98 to 128°). Through its 4 As, Ni3 shares edges with 2 Hf, 3 Ti and 2 Ni, and corners with 2 Hf, 3 Ti, 4 Ni (Ni–As–Ni 105 to 118°) and 4 Pd. Through its 4 As, Pd shares edges with 1 Hf, 3 Ti and 2 Ni, and corners with 3 Hf, 3 Ti, 6 Ni and 2 Pd (Pd–As–Pd 96°).", "No lower state came from starting with parallel or opposed spins.", "It has no gap, as the valence and conduction bands overlap, by at least 0.27 eV.", "With spin–orbit coupling it has no gap, as the valence and conduction bands overlap by at least 0.27 eV. Without it there is none, as they overlap by at least 0.27 eV. The two overlaps come from different k-points, so a change in them needn't all be the coupling's."]}, "run_times": {"relaxation_and_ground_state": ["The learned potential PET-OMat, first guess at the structure, which DFT may not use (11 atoms): 8 s on 4 vCPUs (AMD EPYC).", "r²SCAN single point, 4 runs (11 atoms): from 38 s (48 k-points, spin-polarised) to 2.0 min (180 k-points, light settings) on 4 vCPUs (Intel Xeon), summing to 4.7 min.", "r²SCAN single point, 8 runs: from 20 s (11 atoms, 192 k-points, spin-polarised, light settings) to 54 s (22 atoms, 96 k-points, spin-polarised, light settings) on 16 vCPUs (Intel Xeon), summing to 4.8 min.", "r²SCAN relaxation (11 atoms, 216 k-points, 6 steps): 26 s on 16 vCPUs (Intel Xeon).", "r²SCAN single point with band energies, 3 runs (11 atoms, 256 k-points): from 23 s (bands at 30 k-points) to 2.4 min (bands at 1,166 k-points) on 16 vCPUs (Intel Xeon), summing to 3.8 min.", "r²SCAN single point with density of states (11 atoms, 108 k-points, 864-point k-mesh for the density of states): 40 s on 16 vCPUs (Intel Xeon).", "r²SCAN+SOC single point with density of states (11 atoms, 108 k-points, 864-point k-mesh for the density of states): 1.9 min on 16 vCPUs (Intel Xeon).", "r²SCAN+SOC single point with band energies (11 atoms, 108 k-points, bands at 15 k-points): 25 s on 16 vCPUs (AMD EPYC).", "Together these used 3.5 vCPU-hours."]}}